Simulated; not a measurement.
{"formula": "C24H34N2O12", "space_group": "P-1", "property": "electric field gradients and quadrupole couplings", "method": {"name": "r²SCAN+rVV10", "program": "dft", "known_error": "In our tests on 74 crystals, 83 quadrupole couplings of various elements lay typically 10% from the measured ones, and within 25% four times in five, though small ones can be far off."}, "notes": ["The gradients are for atoms at rest. Vzz is the tensor's principal value of largest size. A coupling is the size of eQVzz/h, for the isotope's tabulated quadrupole moment Q (Stone, IAEA, INDC(NDS)-0833, 2021). A site's number counts its element's sites in the structure's order.", "Our tests had no ²H, and no ¹⁴N in a molecule. Where water or a CH₃, NH₃ or NH₄ group turns, a measured coupling is an average, and can be far smaller.", "The remaining notes are on the crystal's structure and ground state.", "In a crystal of molecules, the gap in r²SCAN+rVV10 was typically 35 to 45% narrower than by G₀W₀ in our tests."], "caution": "Some of these results are doubtful; see the notes after them.", "values": {"sites": {"C1": {"Vzz_1e21_V_per_m2": 3.3, "asymmetry": 0.54}, "C2": {"Vzz_1e21_V_per_m2": 3.63, "asymmetry": 0.76}, "C3": {"Vzz_1e21_V_per_m2": 3.61, "asymmetry": 0.17}, "C4": {"Vzz_1e21_V_per_m2": 2.95, "asymmetry": 0.09}, "C5": {"Vzz_1e21_V_per_m2": 2.07, "asymmetry": 0.31}, "C6": {"Vzz_1e21_V_per_m2": -0.89, "asymmetry": 0.72}, "C7": {"Vzz_1e21_V_per_m2": 3.68, "asymmetry": 0.28}, "C8": {"Vzz_1e21_V_per_m2": 2.2, "asymmetry": 0.49}, "C9": {"Vzz_1e21_V_per_m2": -3.57, "asymmetry": 0.09}, "C10": {"Vzz_1e21_V_per_m2": 2.81, "asymmetry": 0.18}, "C11": {"Vzz_1e21_V_per_m2": 1.94, "asymmetry": 0.31}, "C12": {"Vzz_1e21_V_per_m2": 3.43, "asymmetry": 0.44}, "H1": {"Vzz_1e21_V_per_m2": 2.95, "asymmetry": 0.01, "isotope": "2H", "quadrupole_coupling_size_MHz": 0.204, "highest_NQR_line_MHz": 0.154}, "H2": {"Vzz_1e21_V_per_m2": 2.79, "asymmetry": 0.07, "isotope": "2H", "quadrupole_coupling_size_MHz": 0.193, "highest_NQR_line_MHz": 0.148}, "H3": {"Vzz_1e21_V_per_m2": 2.67, "asymmetry": 0.06, "isotope": "2H", "quadrupole_coupling_size_MHz": 0.184, "highest_NQR_line_MHz": 0.141}, "H4": {"Vzz_1e21_V_per_m2": 2.07, "asymmetry": 0.05, "isotope": "2H", "quadrupole_coupling_size_MHz": 0.143, "highest_NQR_line_MHz": 0.109}, "H5": {"Vzz_1e21_V_per_m2": 3.46, "asymmetry": 0.1, "isotope": "2H", "quadrupole_coupling_size_MHz": 0.239, "highest_NQR_line_MHz": 0.185}, "H6": {"Vzz_1e21_V_per_m2": 1.57, "asymmetry": 0.09, "isotope": "2H", "quadrupole_coupling_size_MHz": 0.108, "highest_NQR_line_MHz": 0.084}, "H7": {"Vzz_1e21_V_per_m2": 2.67, "asymmetry": 0.06, "isotope": "2H", "quadrupole_coupling_size_MHz": 0.185, "highest_NQR_line_MHz": 0.141}, "H8": {"Vzz_1e21_V_per_m2": 2.83, "asymmetry": 0.07, "isotope": "2H", "quadrupole_coupling_size_MHz": 0.196, "highest_NQR_line_MHz": 0.15}, "H9": {"Vzz_1e21_V_per_m2": 3.19, "asymmetry": 0.13, "isotope": "2H", "quadrupole_coupling_size_MHz": 0.22, "highest_NQR_line_MHz": 0.172}, "H10": {"Vzz_1e21_V_per_m2": 2.8, "asymmetry": 0.06, "isotope": "2H", "quadrupole_coupling_size_MHz": 0.193, "highest_NQR_line_MHz": 0.148}, "H11": {"Vzz_1e21_V_per_m2": 2.9, "asymmetry": 0.08, "isotope": "2H", "quadrupole_coupling_size_MHz": 0.2, "highest_NQR_line_MHz": 0.154}, "H12": {"Vzz_1e21_V_per_m2": 2.71, "asymmetry": 0.03, "isotope": "2H", "quadrupole_coupling_size_MHz": 0.187, "highest_NQR_line_MHz": 0.142}, "H13": {"Vzz_1e21_V_per_m2": 2.7, "asymmetry": 0.03, "isotope": "2H", "quadrupole_coupling_size_MHz": 0.187, "highest_NQR_line_MHz": 0.141}, "H14": {"Vzz_1e21_V_per_m2": 2.82, "asymmetry": 0.05, "isotope": "2H", "quadrupole_coupling_size_MHz": 0.195, "highest_NQR_line_MHz": 0.148}, "H15": {"Vzz_1e21_V_per_m2": 2.9, "asymmetry": 0.07, "isotope": "2H", "quadrupole_coupling_size_MHz": 0.2, "highest_NQR_line_MHz": 0.154}, "H16": {"Vzz_1e21_V_per_m2": 2.85, "asymmetry": 0.18, "isotope": "2H", "quadrupole_coupling_size_MHz": 0.197, "highest_NQR_line_MHz": 0.157}, "H17": {"Vzz_1e21_V_per_m2": 2.88, "asymmetry": 0.08, "isotope": "2H", "quadrupole_coupling_size_MHz": 0.199, "highest_NQR_line_MHz": 0.153}, "O1": {"Vzz_1e21_V_per_m2": 12.0, "asymmetry": 0.08, "isotope": "17O", "quadrupole_coupling_size_MHz": 7.41, "highest_NQR_line_MHz": 2.22}, "O2": {"Vzz_1e21_V_per_m2": -13.9, "asymmetry": 0.21, "isotope": "17O", "quadrupole_coupling_size_MHz": 8.6, "highest_NQR_line_MHz": 2.56}, "O3": {"Vzz_1e21_V_per_m2": -12.8, "asymmetry": 0.82, "isotope": "17O", "quadrupole_coupling_size_MHz": 7.9, "highest_NQR_line_MHz": 2.15}, "O4": {"Vzz_1e21_V_per_m2": -11.5, "asymmetry": 0.69, "isotope": "17O", "quadrupole_coupling_size_MHz": 7.13, "highest_NQR_line_MHz": 1.99}, "O5": {"Vzz_1e21_V_per_m2": -11.9, "asymmetry": 0.64, "isotope": "17O", "quadrupole_coupling_size_MHz": 7.39, "highest_NQR_line_MHz": 2.08}, "O6": {"Vzz_1e21_V_per_m2": 14.7, "asymmetry": 0.8, "isotope": "17O", "quadrupole_coupling_size_MHz": 9.08, "highest_NQR_line_MHz": 2.48}, "N": {"Vzz_1e21_V_per_m2": 2.37, "asymmetry": 0.63, "Vzz_axis": "towards a neighbouring C", "isotope": "14N", "quadrupole_coupling_size_MHz": 1.17, "highest_NQR_line_MHz": 1.06}}}, "structure": {"cell": {"a": 8.821, "b": 8.892, "c": 9.331, "alpha": 117.63, "beta": 98.14, "gamma": 91.53}, "sites": [["C", "2i", 0.0403, 0.0761, 0.0321], ["C", "2i", 0.0952, 0.1417, 0.9272], ["C", "2i", 0.1477, 0.7204, 0.3069], ["C", "2i", 0.2671, 0.1299, 0.4743], ["C", "2i", 0.2904, 0.2716, 0.4512], ["C", "2i", 0.3003, 0.8247, 0.406], ["C", "2i", 0.3162, 0.5201, 0.8731], ["C", "2i", 0.3251, 0.9768, 0.3788], ["C", "2i", 0.3732, 0.262, 0.3309], ["C", "2i", 0.405, 0.9688, 0.2573], ["C", "2i", 0.4297, 0.1094, 0.2325], ["C", "2i", 0.4293, 0.4604, 0.9648], ["H", "2i", 0.0152, 0.5058, 0.2708], ["H", "2i", 0.0636, 0.1599, 0.1634], ["H", "2i", 0.0522, 0.798, 0.3403], ["H", "2i", 0.1195, 0.6159, 0.4629], ["H", "2i", 0.1249, 0.8252, 0.7118], ["H", "2i", 0.1415, 0.3595, 0.9258], ["H", "2i", 0.1454, 0.6705, 0.1753], ["H", "2i", 0.206, 0.4944, 0.3037], ["H", "2i", 0.2116, 0.681, 0.7295], ["H", "2i", 0.2058, 0.1392, 0.5708], ["H", "2i", 0.2484, 0.3913, 0.5284], ["H", "2i", 0.3002, 0.8673, 0.5363], ["H", "2i", 0.3948, 0.7448, 0.3723], ["H", "2i", 0.3911, 0.3504, 0.9767], ["H", "2i", 0.4512, 0.8511, 0.1818], ["H", "2i", 0.4786, 0.3918, 0.2487], ["H", "2i", 0.4947, 0.1027, 0.1398], ["O", "2i", 0.1126, 0.3096, 1.0009], ["O", "2i", 0.12, 0.0516, 0.7877], ["O", "2i", 0.1231, 0.7011, 0.6654], ["O", "2i", 0.1766, 0.4612, 0.8447], ["O", "2i", 0.3623, 0.6257, 0.8301], ["O", "2i", 0.3942, 0.4037, 0.3122], ["N", "2i", 0.1196, 0.5727, 0.3373]], "relaxed_in": "r²SCAN+rVV10", "starting_structure": "a measured one from the Crystallography Open Database"}, "ground_state": {"method": "r²SCAN+rVV10", "program": "dft", "energy_above_hull_meV_per_atom": 143, "magnetic_order": "none"}, "notes_on_the_results": {"notes": ["By Löwdin's projections, N's p orbital along the axis of Vzz holds 1.27 electrons, and the two across it 1.41 each on average. These counts move charge from anions to cations, so they compare only between sites with like neighbours, and to about 0.03 electron. In our tests an imbalance of under 0.2 electron followed the gradient poorly.", "Where the asymmetry is near 1, Vzz's sign and axis say little."]}, "run_times": {"this_property": ["r²SCAN+rVV10 single point with electric field gradients (72 atoms, 72 k-points): 25 s on 16 vCPUs (AMD EPYC).", "r²SCAN+rVV10 single point (72 atoms, 72 k-points): 46 s on 16 vCPUs (AMD EPYC).", "Together these used 19 vCPU-minutes."]}}